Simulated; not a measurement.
{"formula": "AgCl", "space_group": "Fm-3m", "property": "large polarons", "method": {"name": "r²SCAN, by Fröhlich's model and Feynman's solution of it, from the band masses, the Born charges and the vibrations at Γ", "program": "our DFT code", "known_error": "In our tests on six simple semiconductors and halides, the electrons' coupling lay within 20% of the value that follows from measurements in five (listed by Devreese, arXiv:cond-mat/0004497) and was half of it in CuCl (whose measured phonon we took from memory), and holes, edges of d or f bands and compounds of Pb, Bi or Po weren't tested."}, "notes": ["Masses are in electron masses, at the polar phonons' energy from each band edge, and α is the Fröhlich coupling. The model leaves out short-range forces, which can trap a carrier whatever its α.", "The remaining notes are on the crystal's structure and ground state.", "r²SCAN puts Cu's and Ag's filled d levels too high, so such a compound's gap is typically 1 to 2 eV too narrow, and can close."], "caution": "Some of these results are doubtful; see the notes after them.", "structure": {"cell": {"a": 5.546}, "sites": [["Ag", "4a", 0, 0, 0], ["Cl", "4b", 0.5, 0.5, 0.5]], "relaxed_in": "r²SCAN", "starting_structure": "a measured one from the Crystallography Open Database"}, "values": {"electron_frohlich_coupling": 1.72, "electron_polaron_binding_meV": 39, "electron_polaron_mass_m_e": 0.39, "hole_frohlich_coupling": 3.26, "hole_polaron_binding_meV": 76, "hole_polaron_mass_m_e": 1.8, "mean_longitudinal_polar_phonon_meV": 22}, "ground_state": {"method": "r²SCAN", "program": "our DFT code", "energy_above_hull_meV_per_atom": 0, "magnetic_order": "none"}, "notes_on_the_results": {"notes": ["ε∞ is 4.52 and ε₀ is 11.0, and 1/ε∞ − 1/ε₀, as a mean over directions, is 0.130. The longitudinal polar modes that screen most lie at about 22 meV.", "Electrons, at Γ: the conductivity mass is 0.29, and α uses ⟨√m⟩² = 0.29. Summed over the polar modes, α is 1.72, and with a mean phonon of 22 meV the length √(ħ/2mω) is 24.5 Å. The polaron is bound by 39.1 meV, and its mass is 0.39.", "Holes, at L: the conductivity mass is 0.88, and α uses ⟨√m⟩² = 1.0, over 2 bands. Summed over the polar modes, α is 3.26, and with a mean phonon of 22 meV the length √(ħ/2mω) is 12.9 Å. The polaron is bound by 76.0 meV, and its mass is 1.8. The bands' mixing, which is left out, would make the polaron heavier. By direction and band, the masses run from about 0.38 to 6.1 or more, so one mass stands for them only roughly.", "With so narrow a calculated gap, ε∞ and a light band's mass can be far off, and the polarons' values with them.", "The remaining notes are on the crystal's structure and ground state.", "Only estimates put some other structures of this formula higher, so one may still be lower. They rest partly on a stored DFT result in VASP's r²SCAN+rVV10, shifted by a fit to the scale of our DFT code's r²SCAN, and partly on structures that a learned potential relaxed, and DFT didn't."]}, "run_times": {"this_property": ["Our DFT code, r²SCAN DFPT Γ-point phonons, permittivity and Born charges with their ground state (2 atoms, 6×6×6 k-mesh, further k-points of its own for the field's response): 16 s on 4 vCPUs (Intel Xeon).", "Our DFT code, r²SCAN single point with band energies, 2 runs (2 atoms, 6×6×6 k-mesh): 3 s (bands at 49 k-points) and 4 s (bands at 35 k-points) on 4 vCPUs (AMD EPYC).", "Together these used 92 vCPU-seconds."]}}